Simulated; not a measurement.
{"property": "binding of a point defect to a dislocation", "host": "ZnSe", "host_structure": "zinc-blende", "dislocation": "30° Shockley partial", "burgers_vector": "1/6⟨112⟩, 2.31 Å long", "line": "⟨110⟩", "glide_plane": "{111}", "core": "Zn core", "form": "glide set, unreconstructed", "defect": "interstitial Ag", "series": ["Interstitials at the 30° Shockley partial (Zn core) in ZnSe, by defect", "Interstitial Ag at the dislocations of ZnSe, by dislocation"], "definition": "The defect's energy in the perfect crystal less that at its best place found at the core, each over the same cell without it, so that a positive value means attraction. The defect is defined by the atoms added and removed, and may take any shape. The main value has the Fermi level at the middle of each method's own gap, and on each side the charge that HSE06 makes stable there, among those found. The cores' own bands keep their filling.", "cell": "A periodic cell of 576 atoms, 16.0 Å long along the line, has two straight dislocations of opposite sign, joined by a ribbon of intrinsic stacking fault. Each lies 19 Å from the nearest other, and the cell was strained to cancel its mean stress, except along the line. The two cores are chemically unlike, and can carry opposite charges, which shifts each one's electrostatic potential. One dislocation takes the defect.", "method": "Plane-wave PAW DFT in our DFT code, at 0 K, with no vibrations or spin–orbit coupling. Every run has a cutoff of 330 eV (the middle of its fade, and below the program's default for many elements), with our DFT code's larger frozen core for Se, and Gaussian smearing of 0.01 eV. r²SCAN relaxed the structures, at its own lattice. The values in HSE06 and a dielectric-dependent r²SCAN hybrid (15.6% exact exchange, which is 1/ε∞ in r²SCAN) are single points on those. Each supercell's energy follows our DFT code's search for lower electronic states, magnetic ones included. The reference is a perfect supercell of 576 atoms with the same length along the line. Forces are under 0.02 eV/Å, at the k-point (¼, ¼, ¼). Charged cells have Kumagai and Oba's correction, with r²SCAN's static permittivity (a mean of 9.5), and the two cells are aligned by the potential at the atoms farthest from the cores. A charge counts only where our own test finds its carriers bound to the defect, and not spread through the cell or along a core. A carrier that only a hybrid's own relaxation would trap is missed.", "search": "At the core the learned potential PET-MAD made 96 relaxations, from unlike hollows and other places and from random leaps. At each charge of the main search another learned potential relaxed 76 starts. In 168 more in all, the interstitial had changed places with a near atom. DFT relaxed 21 structures: the lowest of those, and at other charges its own lowest and some with a bond opened, and some for their likeness to the crystal's best. The perfect crystal was searched likewise, with 7 in DFT.", "known_errors": "This kind of calculation missed its small check against measurements. In Si, r²SCAN binds neutral O 44% and neutral B 90% more strongly than measured, and neutral Au 53% more weakly, though measurements average over sites. A weaker check of sites, mostly against images of nitride alloys, passed with 9 of 10: in eight cases in GaN, AlN and diamond (four from one experiment) r²SCAN puts the solute on the observed side of the core, as its size alone would, and in GaN it picks the dislocation that gathers more Al, but not the one that gathers more Mg. Binding energies in other hosts, and the charge levels, are unchecked. In 15 repeats, a cell with 1.8 times the atoms changed r²SCAN's binding by 0.025 eV (3%) on average, and by up to 0.08 eV (20%) for a charged dopant in GaAs. In 5, a longer line changed it by 0.016 eV (1%) on average. In 29 random cases, two searches from different seeds, one twice as wide and neither with exchanges of atoms, gave main values within 0.05 eV in 25. For a vacancy and an interstitial in SiC they differed by 0.6 and 0.7 eV (19 and 66%). In 6 cases the energy at some charge differed by over 0.1 eV, so the other charges and the levels are less sure. On 67 bindings in 14 semiconductors, r²SCAN in VASP differed by 0.024 eV (2%) on average, and at most by 0.18 eV (43%), for Cu in InP. That leaves out five in which VASP ended in another spin state, and those in which it gave no value. In 58 tests of r²SCAN, PBEsol and RPBE on small cells, these settings gave forces within 0.5% of those at 600 eV with the default cores.", "doubts": ["A charged defect's binding here includes the electrostatic potential of a charged line, which depends on the distance to the other core, and in a real crystal on its screening.", "Some of these results are doubtful; see the notes after them."], "charge": {"at_the_core": 1, "in_the_perfect_crystal": 1}, "binding_energy_eV": {"r²SCAN": 0.02, "HSE06": -0.01, "dielectric-dependent r²SCAN hybrid": -0.01}, "agreement": "At least one is within 0.03 eV of zero, so the sign is unsure. They span 0.03 eV, or 225% of their mean size.", "by_charge": {"+3": {"r²SCAN at the core": "leaves holes in a band", "r²SCAN in the perfect crystal": "leaves holes in a band"}, "+1": {"r²SCAN at the core": "4 Se + 4 Zn at 2.67–3.22 Å, 0.0 μB", "r²SCAN in the perfect crystal": "4 Zn + 6 Se at 2.64–2.88 Å, 0.0 μB", "binding_eV": {"r²SCAN": 0.02, "HSE06": -0.01}}, "0": {"r²SCAN at the core": "4 Zn + 4 Se at 2.57–3.12 Å, 1.0 μB", "r²SCAN in the perfect crystal": "leaves electrons in a band"}, "−1": {"r²SCAN at the core": "4 Zn + 4 Se at 2.52–3.13 Å, 0.0 μB", "r²SCAN in the perfect crystal": "leaves electrons in a band"}, "−3": {"r²SCAN at the core": "4 Se + 5 Zn at 2.73–3.38 Å, 0.0 μB, but not stable while the clean core is neutral, so the core itself may hold these carriers", "r²SCAN in the perfect crystal": "not calculated"}}, "charge_levels": {"about": "Transitions between the charges that count, in eV above the perfect crystal's valence edge, so with no shallow, hydrogen-like ones. HSE06 has only the charges that r²SCAN makes stable, or nearly so, in or near its gap, at the core or in the crystal. The core's are given only within the window in which the clean core stays neutral, as judged by the clean array's bands and by opening or forming a bond to trap two carriers, with like trials of one.", "r²SCAN": {"crystal's_gap": 1.88, "in_the_perfect_crystal": "none found", "window": [0.57, 1.56], "at_the_core": {"+1/−1": 1.02}, "binding_eV_with_the_Fermi_level_at_the_window's_ends": [0.02, 1.1]}, "HSE06": {"crystal's_gap": 2.42, "in_the_perfect_crystal": "none found", "window": [0.62, 2.0], "at_the_core": {"+1/−1": 1.45}, "binding_eV_with_the_Fermi_level_at_the_window's_ends": [-0.01, 1.1]}}, "by_place": {"about": "r²SCAN's binding at each unlike place that it relaxed, with the charge +1 there and in the perfect crystal.", "columns": ["x from the core's middle (Å)", "y", "the clean site's volume (% over the crystal's)", "nearest atoms", "binding (eV)"], "rows": [[0.1, -1.7, 5.3, "4 Se + 4 Zn at 2.67–3.22 Å", 0.02], [4.3, -2.4, 2.3, "4 Zn + 6 Se at 2.64–3.23 Å", -0.14], [1.8, -5.9, 1.6, "4 Zn + 6 Se at 2.64–2.97 Å", -0.15], [-3.0, -2.6, 1.7, "4 Zn + 6 Se at 2.62–3.04 Å", -0.26], [-2.3, 4.1, -1.3, "4 Zn + 6 Se at 2.60–3.07 Å", -0.34]]}, "structures_in_r²SCAN": {"about": "Of the main states. Atoms are given in Å from the guest, with z along the line, and at the core y normal to {111}. The crystal's nearest neighbours are 2.45 Å apart. An interstitial's clean site is the six nearest atoms of the clean cell. A Löwdin charge depends on its basis, and suits only a comparison of the two places.", "clean_core": {"period_ang": 4.01, "in_8.01_ang_of_line": {"rings_of_3_4_5_or_7_atoms": {}, "atoms_without_their_four_usual_neighbours": {"Zn bonded to 3 Se": 2}}, "shortest_and_longest_bonds_ang": {"Zn–Se": [2.36, 2.52]}, "least_and_greatest_bond_angle_deg": [94, 125]}, "at_the_core": {"ang_from_the_core's_middle": 1.7, "side": "away from the extra half-plane (stretched)", "clean_site's_Voronoi_volume_percent_over_the_crystal's": 5.3, "electron's_potential_energy_at_the_clean_site_over_the_far_atoms'_eV": -0.56, "nearest_atoms": "4 Se + 4 Zn at 2.67–3.22 Å", "host_atoms_that_moved_over_0.3_bonds": 0, "Lowdin_charge_e": 0.51, "moment_added_to_the_cell_muB": 0.0, "charge_correction_eV": 0.07, "atoms": ["Ag 0.00 0.00 0.00", "Se -2.13 0.78 -1.40", "Se 2.02 0.76 1.58", "Se -0.60 -2.50 0.96", "Zn -0.10 1.94 -1.98", "Zn -1.91 -1.81 -1.17", "Zn -0.01 1.90 2.16", "Zn 1.83 -1.85 1.31", "Se 1.94 0.79 -2.45", "Se -2.06 0.79 2.64", "Zn 3.23 1.68 -0.44", "Zn 1.77 -1.73 -2.74", "Zn -3.33 1.68 0.63", "Zn -1.85 -1.71 2.93", "Se 2.95 -2.53 -0.74", "Se -0.59 -2.45 -3.08"]}, "in_the_perfect_crystal": {"nearest_atoms": "4 Zn + 6 Se at 2.64–2.88 Å", "host_atoms_that_moved_over_0.3_bonds": 0, "Lowdin_charge_e": 0.54, "moment_added_to_the_cell_muB": 0.0, "charge_correction_eV": 0.07, "atoms": ["Ag 0.00 0.00 0.00", "Zn 1.25 -0.88 -2.15", "Zn -2.49 -0.88 0.00", "Zn 0.00 2.64 0.00", "Zn 1.25 -0.88 2.15", "Se -2.35 1.66 0.00", "Se 1.18 1.66 -2.03", "Se -1.17 -1.66 -2.03", "Se 1.18 1.66 2.03", "Se -1.17 -1.66 2.03", "Se 2.35 -1.66 0.00"]}}, "notes_on_the_results": {"doubts": ["The defect is hardly bound or is repelled, so the value is only that of the best place tried, 2 Å from the core's middle, and would tend to zero farther out."]}, "run_times": ["r²SCAN relaxation of the host alone in the dipole's cell, with a search for lower electronic states, in our DFT code (576 atoms): 45 s on one H100.", "a search of a defect's sites and shapes, with the learned potential PET-MAD, 2 runs (576 atoms): 308 to 430 s each on 16 vCPUs (AMD EPYC).", "r²SCAN relaxation of the defect in the dipole's cell, with a search for lower electronic states, in our DFT code, 21 runs (577 atoms): 56 to 291 s each on one H100.", "relaxations with a learned potential, and not DFT, 13 runs (577 atoms): 5 to 25 s each on one shared H100.", "r²SCAN relaxation of the host after the guest has left, in the dipole's cell, with a search for lower electronic states, in our DFT code, 4 runs (576 atoms): 45 to 64 s each on one H100.", "HSE06 single point of the defect in the dipole's cell, with a search for lower electronic states, in our DFT code, 4 runs (577 atoms): 105 to 110 s each on one H100.", "HSE06 single point of the host alone in the dipole's cell, with a search for lower electronic states, in our DFT code (576 atoms): 102 s on one H100.", "r²SCAN relaxation of carriers that the clean core traps, in the dipole's cell, with a search for lower electronic states, in our DFT code, 6 runs (576 atoms): 46 to 294 s each on one H100.", "HSE06 single point of carriers that the clean core traps, in the dipole's cell, with a search for lower electronic states, in our DFT code (576 atoms): 100 s on one H100.", "dielectric-dependent r²SCAN hybrid single point of the defect in the dipole's cell, with a search for lower electronic states, in our DFT code (577 atoms): 147 s on one H100.", "dielectric-dependent r²SCAN hybrid single point of the host alone in the dipole's cell, with a search for lower electronic states, in our DFT code (576 atoms): 134 s on one H100.", "r²SCAN relaxation of the host alone in the perfect supercell, with a search for lower electronic states, in our DFT code (576 atoms): 46 s on one H100.", "r²SCAN relaxation of the defect in the perfect supercell, with a search for lower electronic states, in our DFT code, 7 runs (577 atoms): 53 to 88 s each on one H100.", "HSE06 single point of the defect in the perfect supercell, with a search for lower electronic states, in our DFT code (577 atoms): 109 s on one H100.", "HSE06 single point of the host alone in the perfect supercell, with a search for lower electronic states, in our DFT code (576 atoms): 96 s on one H100.", "dielectric-dependent r²SCAN hybrid single point of the defect in the perfect supercell, with a search for lower electronic states, in our DFT code (577 atoms): 143 s on one H100.", "dielectric-dependent r²SCAN hybrid single point of the host alone in the perfect supercell, with a search for lower electronic states, in our DFT code (576 atoms): 143 s on one H100."]}